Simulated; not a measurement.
{"formula": "Ru2PdGa3", "space_group": "P4/mmm", "property": "Mössbauer parameters", "of": {"nucleus": "99Ru"}, "method": {"name": "r²SCAN", "program": "dft", "known_error": "In our tests its isomer shifts missed 11 measured ones by 0.06 mm/s on average, of a range of 1.9."}, "notes": ["The parameters are for atoms at rest. Velocities are for the γ ray of 89.4 keV. The coupling is eQVzz, for the excited level's tabulated quadrupole moment Q of +231 mb (Stone, IAEA, INDC(NDS)-0833, 2021).", "The isomer shift is against Ru metal, from the density at the nucleus by a straight line that is fitted to the measured shifts of 11 sites. Four of those are complex ions, which we calculated in salts of our own choice. We haven't compared this nucleus's calculated couplings with measured ones."], "structure": {"cell": {"a": 3.04, "c": 8.953}, "sites": [["Ru", "2g", 0, 0, 0.3322], ["Pd", "1a", 0, 0, 0], ["Ga", "1d", 0.5, 0.5, 0.5], ["Ga", "2h", 0.5, 0.5, 0.1799]], "relaxed_in": "r²SCAN", "starting_structure": "a calculated one from the Open Quantum Materials Database"}, "values": {"sites": {"Ru": {"isomer_shift_mm_per_s": -0.62, "quadrupole_coupling_mm_per_s": 0.14, "Vzz_1e21_V_per_m2": 1.75, "asymmetry": 0, "Vzz_axis": "along c"}}}, "ground_state": {"method": "r²SCAN", "program": "dft", "energy_above_hull_meV_per_atom": 35, "magnetic_order": "none"}, "notes_on_the_results": {"notes": ["By Löwdin's projections, Ru's d orbitals hold 7.58 electrons, and dxy + dx²−y² − (dxz + dyz)/2 − dz² is −0.02, with z along the axis of Vzz. These counts move charge from anions to cations, so they compare only between sites with like neighbours, and to about 0.03 electron. A positive imbalance makes Vzz more positive, but uneven p orbitals, which aren't counted, often outweigh it.", "The remaining notes are on the crystal's structure and ground state.", "The crystal lies 35 meV per atom above another structure of this formula, one built by analogy with a form of LiRu₂Ga₃, in space group Cmmm."]}, "run_times": {"this_property": ["r²SCAN single point with electric field gradients (6 atoms, 4,704 k-points): 18 s on 16 vCPUs (Intel Xeon).", "r²SCAN single point with electric field gradients (6 atoms, 2,250 k-points): 40 s on 4 vCPUs (Intel Xeon).", "r²SCAN single point (6 atoms, 1,024 k-points): 28 s on 4 vCPUs (Intel Xeon).", "Together these used 9.3 vCPU-minutes."]}}